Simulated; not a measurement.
{"formula": "LiCuSbO4", "space_group": "Imma", "property": "refractive index and optical absorption", "method": {"name": "r²SCAN by independent particles, moved to HSE06's gap, without excitons, local fields, phonons or spin–orbit coupling", "program": "dft", "known_error": "We have no test on magnets, and in our tests on 54 other crystals with direct gaps over 1.2 eV, it missed the refractive index measured below the gap by 3% on average."}, "notes": ["The onsets share the error of HSE06's gap. In our tests on nine magnetic oxides of copper, HSE06's gap was always wider than the measured one, by 1.4 eV on average.", "Coordinates of k are in the reciprocal axes of the conventional cell.", "The remaining notes are on the crystal's structure and ground state.", "r²SCAN can choose the wrong magnetic order, or give one to a crystal that really has none."], "caution": "Some of these results are doubtful; see the notes after them.", "structure": {"cell": {"a": 5.725, "b": 6.04, "c": 9.224}, "sites": [["Li", "4e", 0, 0.25, 0.6559], ["Cu", "4c", 0.25, 0.25, 0.25], ["Sb", "4a", 0, 0, 0], ["O", "8h", 0, 0.0294, 0.2143], ["O", "8i", 0.2318, 0.25, 0.9862]], "relaxed_in": "r²SCAN", "starting_structure": "a calculated one from the Materials Project"}, "values": {"refractive_index_at_long_wavelengths": 1.88, "electronic_permittivity": 3.55, "refractive_index_at_589_nm": 1.93, "refractive_index_at_589_nm_by_polarisation": {"along a": 1.94, "along b": 1.97, "along c": 1.89}, "birefringence_at_long_wavelengths": 0.075, "birefringence_at_589_nm": 0.081, "abbe_number": 23, "onset_of_direct_absorption_at_1_per_μm_eV": 3.41, "onset_above_band_gap_eV": 0.06, "onset_of_direct_absorption_at_10_per_μm_eV": 3.49, "direct_absorption_at_589_nm_per_μm": 0, "efficiency_of_an_ideal_solar_cell_0.5_μm_thick_by_direct_absorption_percent": 1.6}, "ground_state": {"method": "r²SCAN", "program": "dft", "energy_above_hull_meV_per_atom": 41, "magnetic_order": "ferromagnetic", "kind_of_order_is_decided_in_this_method": false}, "notes_on_the_results": {"notes": ["Every transition is moved up by 1.74 eV, which makes the least direct gap 3.39 eV, as in HSE06. The band gap in HSE06 is 3.34 eV, and without phonons nothing is absorbed between the two.", "The transition across r²SCAN's least direct gap, at a point near k = (0.5, 0.3, 0.5), is forbidden or nearly so: its Kane energy 2|p|²/m is under 0.01 eV. The first transition at that point whose mean Kane energy is 1 eV or more lies 2.09 eV higher. But absorption is strong just above that gap, so the transition across the least direct gap doesn't describe the edge.", "The polarisations' onsets lie close together: their spread, from where one reaches 1 per μm to where all do, is 0.05 eV.", "Up to 10 eV, the mean ε₂, smoothed by 0.1 eV, has peaks of 1.2 at 3.6 eV, 3.0 at 5.5 eV, 2.1 at 6.3 eV and 2.2 at 7.4 eV.", "The shift exceeds the gap that it corrects, so the strength of the absorption near the edge is uncertain. Where that absorption is strong, the index is uncertain too, even at long wavelengths. In a magnet one shift for all transitions is crude, and those within an ion's own shell, which colour many such crystals, are missing. If p, d or f levels of Sb form a band edge, spin–orbit coupling mixes them, which can brighten a weak or forbidden transition, though not one that parity forbids.", "The remaining notes are on the crystal's structure and ground state.", "Another structure of this formula, one from the Materials Project in space group Cmc2_1, lies 19 meV per atom below the crystal.", "The magnetic order is undecided, since the lowest states are too close to rank with confidence.", "The gap depends on the order: in r²SCAN and on the same k-points, another state, with opposed spins and no net moment, has a gap that is 0.06 eV wider.", "Without a U, the gap in r²SCAN of a compound with moments on an open d shell can be several times too narrow."]}, "run_times": {"this_property": ["HSE06 single point with band energies (14 atoms, 48 k-points, bands at 5 k-points, spin-polarised): 39 s on 16 vCPUs (Intel Xeon).", "r²SCAN single point with independent-particle optics (14 atoms, 256 k-points, 100 bands, k·p interpolation between the k-points, spin-polarised): 23 s on 16 vCPUs (AMD EPYC).", "r²SCAN single point with independent-particle optics (14 atoms, 256 k-points, 1 k-point for the optics, 20 empty bands, spin-polarised): 34 s on 16 vCPUs (Intel Xeon).", "Together these used 26 vCPU-minutes."]}}